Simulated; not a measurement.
{"formula": "Fe3O4", "space_group": "Fd-3m", "property": "the electronic and static permittivities, Born charges and optical vibrations at Γ", "method": {"name": "the dielectric response, starting from the crystal as relaxed in r²SCAN0", "program": "our DFT code", "run_in": "r²SCAN+U, with HSE06's ε∞", "as_run": ["A magnet's response isn't set up here in r²SCAN0, and r²SCAN gave no gap of 0.3 eV or more, so the crystal was relaxed again in r²SCAN+U, with a U of 2.5 eV on Fe. Its cell is then 2.0% larger, and its gap on the k-mesh is 0.47 eV."], "in_general": "Perturbation theory gives the electronic permittivity and, except in most magnets, the Born charges. Where it can't take the ground state's functional, another stands in. Harmonic vibrations give the ions' part. Against measurements, r²SCAN's electronic permittivity was typically 5% off (HSE06's 2%), at worst 31% high or 66% low, and the top frequency 3%. Across 120 crystals, r²SCAN's static permittivity was typically 4% off below 20, and 21% above. Our DFT code gives the electrons' response and force constants. A repeat uses VASP. Our own scripts take slopes where runs give only forces or Berry phases, impose symmetry and sum rules, find the modes, and apply Gonze and Lee's formulas.", "caveats": ["Our DFT code calculated the vibrations at Γ and the Born charges in r²SCAN+U, from the forces and the Berry phases with atoms moved, for the relaxed crystal, in its magnetic order and averaged over that order's domains. Perturbation theory here doesn't take that functional with spin, so the electronic permittivity is HSE06's, on the same structure. In our tests HSE06's electronic permittivity was 5% below the measured one in MnO, and 7 to 25% below PBEsol+U's in four oxides."]}, "notes": ["Our DFT code calculated the vibrations at Γ and the Born charges in r²SCAN+U, from the forces and the Berry phases with atoms moved, for the relaxed crystal, in its magnetic order and averaged over that order's domains. Perturbation theory here doesn't take that functional with spin, so the electronic permittivity is HSE06's, on the same structure. In our tests HSE06's electronic permittivity was 5% below the measured one in MnO, and 7 to 25% below PBEsol+U's in four oxides."], "values": {"electronic_permittivity": "6.03 (in HSE06, on the structure from r²SCAN+U)", "static_permittivity": 14.0, "refractive_index": "2.455 (in HSE06, on the structure from r²SCAN+U)", "birefringence": "0 (in HSE06, on the structure from r²SCAN+U)", "lowest_optical_vibration_at_Γ_in_cm⁻¹": "144 (in r²SCAN+U)", "highest_vibration_at_Γ_without_the_longitudinal_shift_in_cm⁻¹": "679 (in r²SCAN+U)", "highest_vibration_at_Γ_with_the_longitudinal_shift_in_cm⁻¹": 679}, "structure": {"origin_choice": 2, "cell": {"a": 8.387}, "sites": [["Fe", "8a", 0.125, 0.125, 0.125], ["Fe", "16d", 0.5, 0.5, 0.5], ["O", "32e", 0.2546, 0.2546, 0.2546]], "relaxed_in": "r²SCAN0", "starting_structure": "a measured one from the Crystallography Open Database"}, "notes_on_the_results": {"notes": ["A magnet's response isn't set up here in r²SCAN0, and r²SCAN gave no gap of 0.3 eV or more, so the crystal was relaxed again in r²SCAN+U, with a U of 2.5 eV on Fe. Its cell is then 2.0% larger, and its gap on the k-mesh is 0.47 eV.", "Electronic permittivity ε∞, with the ions held: 6.03. Well below the gap and above the vibrations, the mean gives a refractive index of 2.455.", "Born charges in e, as means over directions: Fe1 +3.24, Fe2 +2.98, O −2.30 (principal values −3.16, −1.87 and −1.87).", "Static permittivity, with the ions free and the cell held: 14.0. Of the 8.02 that the ions add to the mean, 5.92 comes from the vibration at 333 cm⁻¹ (kinetic energy 72% O and 28% Fe) and 1.91 from that at 550 cm⁻¹ (85% O and 15% Fe). The polar vibrations' mean frequency, weighted by what each adds and taken over inverse squares, is 362 cm⁻¹.", "Optical vibrations at Γ, without the longitudinal shift, in cm⁻¹: 144 (×3), 177* (×3), 210 (×3), 219 (×2), 219 (×2), 227 (×3), 333* (×3), 341, 350* (×3), 366 (×3), 438 (×3), 463 (×2), 526 (×3), 550* (×3), 663, 679. Those marked * are infrared-active. The lowest one's kinetic energy is 91% Fe, and the highest one's 100% O. With the field that a long polar wave brings, the polar vibrations reach 668 cm⁻¹ at most, so the highest frequency is still the 679 of one that isn't polar.", "For comparison, the crystal was relaxed again and calculated wholly in PBEsol, with a U of 3.5 eV on Fe. Its volume there is 1.1% smaller. That gives a mean electronic permittivity of 8.19 and a static one of 16.9, with the lowest vibration at 136 cm⁻¹."]}, "run_times": {"this_calculation": ["Our DFT code, r²SCAN single point (14 atoms, 4×4×4 k-mesh, spin-polarised): 22 s on 4 vCPUs (AMD EPYC).", "Our DFT code, r²SCAN relaxation, with its SCF unconverged (14 atoms, 300 k-points, spin-polarised, 2 steps): 2.5 min on 16 vCPUs (Intel Xeon).", "Our DFT code, r²SCAN relaxation, 2 runs (14 atoms, spin-polarised): 77 s (576 k-points, 2 steps) and 7.5 min (300 k-points, 9 steps) on 16 vCPUs.", "Our DFT code, r²SCAN+U single point, 4 runs (14 atoms, spin-polarised): from 11 s (48 k-points, light settings) to 47 s (4×4×4 k-mesh) on 4 vCPUs (Intel Xeon), summing to 87 s.", "Our DFT code, r²SCAN+U single point (14 atoms, 384 k-points, spin-polarised): 27 s on 16 vCPUs (AMD EPYC).", "Our DFT code, r²SCAN+U search for the lowest filling of the orbitals, 2 runs (14 atoms, 16 k-points, spin-polarised, light settings): 8 to 71 s each on 4 vCPUs (Intel Xeon).", "Our DFT code, r²SCAN+U relaxation, 2 runs (14 atoms, spin-polarised): 27 s (245 k-points, 2 steps) and 52 s (5×5×5 k-mesh, 10 steps) on 16 vCPUs (AMD EPYC).", "Our DFT code, r²SCAN+U single point with band energies, 2 runs (14 atoms, 245 k-points, spin-polarised): 20 s (bands at 155 k-points) and 27 s (bands at 16 k-points) on 16 vCPUs (AMD EPYC).", "Our DFT code, r²SCAN+U finite-difference Γ-point phonons with their ground state (14 atoms, 245 k-points, spin-polarised): 28 min on 16 vCPUs (Intel Xeon).", "Our DFT code, r²SCAN+U single point with Berry-phase polarisation, 16 runs (14 atoms, 7×7×7 k-mesh, spin-polarised): 54 s to 6.1 min each on 16 vCPUs, summing to 49 min.", "Our DFT code, HSE06 single point (14 atoms, 72 k-points, spin-polarised): 2.5 h on 16 vCPUs (Intel Xeon).", "Our DFT code, HSE06 DFPT permittivity and Born charges with their ground state (14 atoms, 72 k-points, 288-point k-mesh for the field's response in a reduced basis, 2×2×2 k-mesh for the exact exchange in that response, spin-polarised): 4.7 h on 32 vCPUs (Intel Xeon).", "Our DFT code, PBEsol+U single point, 5 runs (14 atoms, spin-polarised): from 9 s (48 k-points, light settings) to 60 s (384 k-points) on 4 vCPUs (Intel Xeon), summing to 1.9 min.", "Our DFT code, PBEsol+U search for the lowest filling of the orbitals, 2 runs (14 atoms, 16 k-points, spin-polarised, light settings): 5 to 28 s each on 4 vCPUs (Intel Xeon).", "Our DFT code, PBEsol+U relaxation, 2 runs (14 atoms, spin-polarised): 21 s (300 k-points, 2 steps) and 40 s (5×5×5 k-mesh, 10 steps) on 16 vCPUs (AMD EPYC).", "Our DFT code, PBEsol+U single point with band energies (14 atoms, 300 k-points, bands at 154 k-points, spin-polarised): 52 s on 16 vCPUs (Intel Xeon).", "Our DFT code, PBEsol+U single point with band energies (14 atoms, 300 k-points, bands at 16 k-points, spin-polarised): 74 s on 4 vCPUs (Intel Xeon).", "Our DFT code, PBEsol+U DFPT Γ-point phonons, permittivity and Born charges with their ground state (14 atoms, 300 k-points, 1,200-point k-mesh for the field's response in a reduced basis, spin-polarised): 19 min on 16 vCPUs (AMD EPYC).", "Together these used 219 vCPU-hours."]}}